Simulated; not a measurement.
{"formula": "Zr3Cu3Al2", "space_group": "P-62m", "property": "plasma frequency and Fermi velocity", "method": {"name": "r²SCAN", "program": "The DFT code and BoltzTraP2 26.3.1", "known_error": "In our tests on 28 metals, its plasma frequencies missed the measured ones by 13% in the median and were mostly too high, most of all in the magnets Fe and FeSn, at 1.7 and 2.6 times the measured."}, "notes": ["BoltzTraP2 interpolated the bands from 832 irreducible k-points. The sums over the Fermi surface are at 300 K, without spin–orbit coupling. The plasma frequency is Drude's, unscreened. All electrons are taken to have one mean free path λ, which isn't calculated. Correlations that make electrons heavier are left out."], "values": {"plasma_frequency_eV": 2.48, "rms_fermi_velocity_1e5_m_per_s": 2.24, "resistivity_times_mean_free_path_1e-16_ohm_m2": 19.5, "lowest_plasma_frequency_eV": 1.77, "highest_plasma_frequency_eV": 2.76, "resistivity_times_mean_free_path_along_best_axis_1e-16_ohm_m2": 16.6, "resistivity_times_mean_free_path_along_worst_axis_1e-16_ohm_m2": 30.3}, "structure": {"cell": {"a": 6.091, "c": 4.258}, "sites": [["Zr", "3f", 0.3584, 0, 0], ["Cu", "3g", 0.7694, 0, 0.5], ["Al", "2d", "1/3", "2/3", 0.5]], "relaxed_in": "r²SCAN", "starting_structure": "a calculated one from the Alexandria database"}, "ground_state": {"method": "r²SCAN", "program": "dft", "energy_above_hull_meV_per_atom": 107, "magnetic_order": "none"}, "notes_on_the_results": {"notes": ["The plasma frequency is 2.76 eV in the ab plane and 1.77 along c, with a root mean square of 2.48. On their own k-mesh, these sums have 0.80 states per eV and atom at the Fermi level.", "The resistivity times λ is 16.6 × 10⁻¹⁶ Ω m² in the ab plane and 30.3 along c, with a harmonic mean of 19.5."]}, "run_times": {"this_property": ["r²SCAN single point with band energies, 2 runs (8 atoms, 441 k-points): 17 s (bands at 60 k-points) and 38 s (bands at 144 k-points) on 4 vCPUs (Intel Xeon).", "r²SCAN single point with band energies, 5 runs (8 atoms, 441 k-points): from 11 s (bands at 324 k-points) to 40 s (bands at 320 k-points) on 16 vCPUs (Intel Xeon), summing to 1.9 min.", "BoltzTraP2, band interpolation and Boltzmann transport, 4 runs (8 atoms, 5 bands): from 4 s (60 irreducible k-points) to 13 s (832 irreducible k-points) on 4 vCPUs (AMD EPYC), summing to 26 s.", "Together these used 35 vCPU-minutes."]}}